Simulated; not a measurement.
{"formula": "NaCrSi2O6", "space_group": "C2/c", "property": "phonon spectrum", "method": {"name": "harmonic phonons by finite displacements in r²SCAN+U", "program": "The DFT code for the forces and phonopy 4.13 for the interpolation, with our own scripts for the force constants and sums", "known_error": "In our tests of r²SCAN on magnetic insulators, mostly with a U, the highest optical frequency at Γ, without any longitudinal shift, was typically 1% from the measured one and at worst 35% (17 crystals), and the entropy, which lacks the spins' part, up to 22% too low (4)."}, "notes": ["The force constants are from frozen waves at 6 distinct wavevectors, on a superlattice that is at least 10 Å across.", "The LO–TO splitting is from Born charges and ε∞ found by perturbation theory with PBEsol+U, on the crystal as relaxed in PBEsol+U, with a U of 2.8 eV on Cr, so the longitudinal modes and the highest frequency are less sure than the rest.", "The optical frequencies at Γ are without the shift of the longitudinal modes.", "The sums over the modes are given whether or not the crystal survives to each temperature, and leave out anharmonicity, thermal expansion and the spins' part.", "An instability between the calculated wavevectors could be missed, as could a weak one to a uniform strain.", "The Debye temperature is that of a Debye spectrum with the same mean frequency, and can lie far from the usual one, which rests on the sound waves.", "The dispersion's lines are in the reciprocal axes of the conventional cell, and run from Γ up to the wave that doubles the primitive cell. A point with * is interpolated, which is least sure for the lowest branches, and can make a real mode imaginary. At ζ = 0 the longitudinal modes have their shift for that direction.", "Wavevectors q are in the reciprocal axes of the conventional cell.", "The remaining notes are on the crystal's structure and ground state.", "In our tests on oxides, the gap in r²SCAN with a U missed measured ones by 0.5 eV on average, and was about as often too wide as too narrow.", "r²SCAN+U can choose the wrong magnetic order, or give one to a crystal that really has none."], "caution": "The crystal's structure or ground state is in some doubt; see the notes after the results.", "values": {"has_imaginary_modes": false, "highest_frequency_cm-1": 1160, "optical_frequencies_at_gamma_cm-1": [121, 133, 139, 162, 175, 191, 199, 205, 218, 229, 235, 249, 254, 267, 292, 297, 297, 304, 319, 320, 324, 334, 335, 372, 380, 389, 392, 404, 405, 413, 416, 480, 486, 495, 498, 517, 538, 546, 557, 560, 564, 640, 679, 741, 765, 867, 867, 880, 951, 974, 977, 994, 1013, 1027, 1034, 1052, 1059], "highest_longitudinal_frequency_at_gamma_cm-1": 1160, "frequencies_at_zone_boundary_cm-1": {"q = (1, 0, 0)": [79, 114, 133, 141, 143, 150, 162, 177, 205, 212, 222, 225, 236, 243, 251, 252, 270, 289, 290, 298, 314, 315, 317, 328, 343, 347, 375, 376, 395, 401, 406, 406, 431, 439, 449, 462, 484, 504, 505, 534, 534, 537, 558, 603, 668, 688, 753, 754, 862, 863, 898, 971, 974, 991, 993, 1017, 1017, 1049, 1077, 1143], "q = (1/2, 1/2, 0)": [88, 96, 115, 126, 149, 151, 154, 169, 175, 204, 210, 216, 229, 239, 248, 256, 271, 278, 282, 298, 308, 317, 328, 330, 352, 354, 377, 388, 389, 392, 398, 401, 423, 430, 458, 475, 502, 505, 530, 532, 539, 546, 560, 589, 651, 686, 748, 760, 862, 866, 934, 934, 975, 977, 996, 1010, 1044, 1048, 1063, 1142], "q = (1/2, 1/2, 1/2)": [91, 129, 143, 150, 151, 174, 190, 190, 199, 217, 231, 237, 240, 247, 256, 265, 284, 285, 300, 302, 312, 322, 326, 328, 330, 334, 350, 359, 378, 385, 396, 417, 433, 443, 464, 473, 484, 491, 512, 518, 559, 563, 579, 594, 681, 683, 706, 707, 871, 876, 902, 914, 990, 997, 1026, 1027, 1052, 1060, 1073, 1084], "q = (0, 0, 1/2)": [111, 111, 136, 136, 162, 162, 173, 173, 215, 215, 220, 220, 241, 241, 252, 252, 276, 276, 305, 305, 314, 314, 326, 326, 335, 335, 356, 356, 381, 381, 416, 416, 434, 434, 465, 465, 501, 501, 509, 509, 559, 559, 601, 601, 687, 687, 699, 699, 882, 882, 908, 908, 999, 999, 1005, 1005, 1052, 1052, 1083, 1083], "q = (1, 0, 1/2)": [138, 138, 153, 153, 172, 172, 205, 205, 214, 214, 222, 222, 231, 231, 267, 267, 283, 283, 302, 302, 320, 320, 333, 333, 338, 338, 350, 350, 378, 378, 410, 410, 450, 450, 460, 460, 485, 485, 517, 517, 556, 556, 583, 583, 662, 662, 720, 720, 878, 878, 898, 898, 994, 994, 1042, 1042, 1061, 1061, 1073, 1073]}, "dispersion_cm-1": {"(ζ, 0, 0)": {"ζ = 0": [0, 0, 0, 121, 139, 140, 163, 175, 191, 199, 205, 217, 229, 235, 250, 254, 267, 292, 297, 297, 304, 319, 324, 334, 335, 347, 372, 380, 389, 392, 404, 405, 416, 439, 480, 486, 495, 498, 517, 538, 546, 560, 564, 564, 654, 679, 741, 765, 867, 867, 951, 958, 977, 982, 994, 1013, 1034, 1051, 1059, 1092], "ζ = 1/2*": [73, 85, 117, 131, 133, 155, 157, 160, 193, 197, 201, 226, 237, 244, 252, 259, 270, 278, 282, 298, 304, 317, 326, 334, 344, 368, 373, 380, 384, 391, 403, 406, 427, 440, 454, 484, 490, 504, 515, 530, 535, 550, 564, 582, 662, 685, 745, 762, 862, 867, 924, 966, 976, 986, 990, 1015, 1022, 1049, 1073, 1122], "ζ = 1": [79, 114, 133, 141, 143, 150, 162, 177, 205, 212, 222, 225, 236, 243, 251, 252, 270, 289, 290, 298, 314, 315, 317, 328, 343, 347, 375, 376, 395, 401, 406, 406, 431, 439, 449, 462, 484, 504, 505, 534, 534, 537, 558, 603, 668, 688, 753, 754, 862, 863, 898, 971, 974, 991, 993, 1017, 1017, 1049, 1077, 1143]}, "(0, ζ, 0)": {"ζ = 0": [0, 0, 0, 121, 133, 139, 162, 175, 191, 199, 205, 218, 235, 244, 249, 254, 267, 292, 297, 297, 304, 319, 320, 324, 334, 335, 372, 380, 389, 394, 404, 413, 416, 417, 480, 495, 498, 517, 524, 538, 546, 557, 560, 597, 640, 679, 742, 765, 867, 869, 880, 951, 974, 977, 994, 1027, 1034, 1036, 1059, 1160], "ζ = 1/2*": [63, 99, 129, 133, 141, 147, 159, 174, 186, 196, 208, 216, 230, 240, 241, 257, 269, 282, 291, 295, 311, 317, 318, 335, 336, 356, 375, 382, 393, 394, 402, 405, 419, 428, 464, 480, 496, 503, 523, 532, 537, 548, 558, 601, 657, 685, 748, 760, 865, 865, 887, 966, 974, 978, 997, 1021, 1030, 1053, 1057, 1153], "ζ = 1": [79, 114, 133, 141, 143, 150, 162, 177, 205, 212, 222, 225, 236, 243, 251, 252, 270, 289, 290, 298, 314, 315, 317, 328, 343, 347, 375, 376, 395, 401, 406, 406, 431, 439, 449, 462, 484, 504, 505, 534, 534, 537, 558, 603, 668, 688, 753, 754, 862, 863, 898, 971, 974, 991, 993, 1017, 1017, 1049, 1077, 1143]}, "(0, 0, ζ)": {"ζ = 0": [0, 0, 0, 121, 134, 139, 162, 175, 191, 199, 205, 217, 229, 235, 253, 254, 268, 292, 297, 300, 304, 319, 322, 324, 334, 335, 372, 380, 392, 395, 404, 405, 416, 422, 480, 486, 498, 517, 538, 546, 557, 560, 564, 591, 640, 679, 741, 765, 867, 867, 891, 951, 977, 994, 1013, 1017, 1034, 1051, 1059, 1089], "ζ = 1/4*": [70, 71, 126, 129, 141, 176, 180, 189, 193, 209, 216, 217, 221, 232, 235, 266, 275, 280, 282, 304, 305, 309, 322, 325, 332, 337, 365, 378, 392, 393, 407, 409, 416, 445, 448, 496, 503, 504, 525, 528, 548, 568, 576, 602, 646, 680, 728, 741, 874, 880, 888, 939, 987, 999, 1008, 1009, 1041, 1057, 1064, 1089], "ζ = 1/2": [111, 111, 136, 136, 162, 162, 173, 173, 215, 215, 220, 220, 241, 241, 252, 252, 276, 276, 305, 305, 314, 314, 326, 326, 335, 335, 356, 356, 381, 381, 416, 416, 434, 434, 465, 465, 501, 501, 509, 509, 559, 559, 601, 601, 687, 687, 699, 699, 882, 882, 908, 908, 999, 999, 1005, 1005, 1052, 1052, 1083, 1083]}}, "density_of_states": {"bin_width_cm-1": 100, "percent_of_modes": [1, 13, 19, 18, 11, 11, 4, 3, 4, 6, 9, 1]}, "mean_frequency_cm-1": 486, "mean_frequency_by_element_cm-1": {"Na": 206, "Cr": 322, "Si": 592, "O": 525}, "debye_temperature_of_the_mean_frequency_K": 933, "widest_gap_cm-1": 96, "branch_groups": [{"branches": 44, "range_cm-1": [0, 608], "kinetic_energy_percent": {"O": 58, "Si": 15, "Na": 14, "Cr": 13}}, {"branches": 4, "range_cm-1": [640, 765], "kinetic_energy_percent": {"Si": 55, "O": 43}}, {"branches": 12, "range_cm-1": [861, 1160], "kinetic_energy_percent": {"O": 71, "Si": 28}}], "zero_point_energy_meV_per_atom": 90.5, "vibrational_free_energy_meV_per_atom": {"50 K": 90, "100 K": 90, "200 K": 84, "298 K": 73, "600 K": 6, "1000 K": -135}, "vibrational_entropy_J_per_K_mol_atoms": {"50 K": 0.4, "100 K": 2.5, "200 K": 8.5, "298 K": 14.2, "600 K": 27.7, "1000 K": 39.3}, "isochoric_heat_capacity_J_per_K_mol_atoms": {"50 K": 1.3, "100 K": 5.3, "200 K": 12.2, "298 K": 16.3, "600 K": 21.7, "1000 K": 23.7}, "isochoric_specific_heat_at_298_K_J_per_g_K": 0.718, "mean_on_site_force_constant_N_per_m": {"Na": 64, "Cr": 375, "Si": 732, "O": 342}, "rms_displacement_along_one_axis_at_298_K_Å": {"Na": 0.106, "Cr": 0.056, "Si": 0.059, "O": 0.076}, "rms_displacement_along_one_axis_at_0_K_Å": {"Na": 0.063, "Cr": 0.035, "Si": 0.039, "O": 0.054}, "rms_displacement_by_axis_at_298_K_Å": {"Na": {"a": 0.131, "b": 0.09, "c": 0.107}, "Cr": {"a": 0.056, "b": 0.057, "c": 0.057}, "Si": {"a": 0.058, "b": 0.061, "c": 0.058}, "O": {"a": 0.074, "b": 0.079, "c": 0.075}}}, "measured": ["Measured: highest zone-centre phonon 1055 cm⁻¹ (powder, 295 K, Raman scattering)."], "structure": {"cell": {"a": 9.593, "b": 8.714, "c": 5.28, "beta": 107.68}, "sites": [["Na", "4e", 0, 0.2006, 0.25], ["Cr", "4e", 0, 0.5924, 0.25], ["Si", "8f", 0.2072, 0.0916, 0.7648], ["O", "8f", 0.114, 0.4201, 0.1375], ["O", "8f", 0.1393, 0.2589, 0.6944], ["O", "8f", 0.1467, 0.0097, 0.9899]], "relaxed_in": "r²SCAN+U (U = 1 eV on Cr)", "starting_structure": "a measured one from the Crystallography Open Database"}, "ground_state": {"method": "r²SCAN+U", "program": "dft", "energy_above_hull_meV_per_atom": 0, "magnetic_order": "ferromagnetic", "kind_of_order_is_decided_in_this_method": false}, "notes_on_the_results": {"notes": ["The zone's boundary is listed only where a wave doubles the cell. The softest mode there has 52% of its kinetic energy on O, 21% on Na, 15% on Si and 11% on Cr. O moves furthest.", "The forces are those of its calculated ferromagnetic order at 0 K.", "The remaining notes are on the crystal's structure and ground state.", "The magnetic order is undecided, since the lowest states are too close to rank with confidence.", "The gap depends on the order: in r²SCAN+U and on the same k-points, another state, with opposed spins and no net moment, has a gap that is 0.12 eV wider."]}, "run_times": {"this_property": ["r²SCAN+U single point, 141 runs (spin-polarised): from 10 s (20 atoms, 96 k-points) to 48 s (40 atoms, 48 k-points) on 16 vCPUs, summing to 78 min.", "PBEsol+U single point (20 atoms, 45 k-points, spin-polarised): 13 s on 4 vCPUs (AMD EPYC).", "PBEsol+U single point (20 atoms, 175 k-points, spin-polarised): 10 s on 16 vCPUs (AMD EPYC).", "PBEsol+U relaxation (20 atoms, 45 k-points, spin-polarised, 5 steps): 10 s on 16 vCPUs (AMD EPYC).", "PBEsol+U single point with band energies, 3 runs (20 atoms, 175 k-points, spin-polarised): from 9 s (bands at 17 k-points) to 21 s (bands at 107 k-points) on 16 vCPUs (AMD EPYC), summing to 50 s.", "PBEsol+U DFPT permittivity and Born charges with their ground state (20 atoms, 75 k-points, further k-points of its own for the field's response, spin-polarised): 36 s on 16 vCPUs (AMD EPYC).", "phonopy, phonon spectrum and thermal properties from given force constants (20 atoms): 6 s on 4 vCPUs (AMD EPYC).", "phonopy, phonon density of states from given force constants (20 atoms): 3 s on 4 vCPUs (AMD EPYC).", "phonopy, phonon dispersion from given force constants (20 atoms): 2 s on 4 vCPUs (AMD EPYC).", "Together these used 21 vCPU-hours."]}}